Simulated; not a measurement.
{"formula": "Cs2Pd2NpSe4", "space_group": "C2/m", "property": "magnetic ground state among collinear orders", "method": {"name": "r²SCAN+rVV10", "program": "dft", "known_error": "On compounds of Ce, Yb and the actinides in our tests, it told rightly whether a magnet has a net moment or is an antiferromagnet in 29 of 41, and gave moments to 30 of 43 that have no magnetic order."}, "notes": ["The moments are spins alone, and a site's is that within a sphere whose radius is about 0.4 of its atom's shortest bond.", "A label such as Se1 counts that element's sites, in the structure's order.", "The values with spin–orbit coupling rest on a further run, with no atom moved and the spins started along c. All the others leave it out. A small change in an actinide's spin doesn't show that the coupling matters little.", "The polarisation is averaged over about 0.1 eV.", "A partly filled 5f shell has several states in r²SCAN, and a calculation can end in one that is up to 0.1 eV per atom above the lowest, with another gap and another ranking of the magnetic orders. In our tests, r²SCAN's volumes for metals with moments on uranium, plutonium or americium ran from 6% too small to 15% too large.", "The moments on neptunium are the spins alone, without the orbital moment, which opposes the spin and is usually as large or larger. The real moments on neptunium, and their order, may be quite different, and in many such metals they vanish.", "DFT can miss strong correlation in the 5f bands of neptunium, so the real states at the Fermi level may be quite different.", "r²SCAN+rVV10 can give a metal moments that are too large, or that the real one lacks, and can choose the wrong order."], "caution": "Some of these results are doubtful; see the notes after them.", "values": {"magnetic_order": "ferromagnetic", "kind_of_order_is_decided_in_this_method": false, "net_moment_μB_per_formula_unit": 2.94, "magnetisation_T": 0.13, "site_moments_μB": {"Pd": -0.08, "Np": 3.17, "Se1": -0.05, "Se2": -0.06}, "spin_polarisation_at_fermi_level_percent": 5, "with_spin_orbit": {"sizes_of_spin_moments_μB": {"Np": 2.94}, "net_spin_moment_μB_per_formula_unit": 2.55}, "without_it_on_the_same_k_points": {"sizes_of_spin_moments_μB": {"Np": 3.16}, "net_spin_moment_μB_per_formula_unit": 2.87}, "list_of_orders": [{"order": "spins opposed in all of the Np–Np pairs at 4.23 Å, half at 7.95 Å and all at 8.28 Å", "energy_meV_per_magnetic_atom": -100}, {"order": "spins opposed in all of the Np–Np pairs at 4.23 Å, half at 7.95 Å and none at 8.28 Å", "energy_meV_per_magnetic_atom": -100}, {"order": "parallel spins", "energy_meV_per_magnetic_atom": 0}, {"order": "spins opposed in none of the Np–Np pairs at 4.23 Å, all at 7.95 Å and all at 8.28 Å", "energy_meV_per_magnetic_atom": 0.8}]}, "structure": {"cell": {"a": 15.333, "b": 4.228, "c": 8.279, "beta": 107.7}, "sites": [["Cs", "4i", 0.1361, 0, 0.5673], ["Pd", "4i", 0.3108, 0, -0.0028], ["Np", "2a", 0, 0, 0], ["Se", "4i", 0.192, 0, 0.1602], ["Se", "4i", 0.4843, 0, 0.2228]], "relaxed_in": "r²SCAN+rVV10", "starting_structure": "a calculated one from the Alexandria database"}, "ground_state": {"method": "r²SCAN+rVV10", "program": "dft", "energy_above_hull_meV_per_atom": 74}, "notes_on_the_results": {"notes": ["By their coarse meshes of k-points, the list's energies can be several meV off.", "The magnetic order is undecided, since the states that were compared may fill their orbitals differently. The values are for the one that ends lowest.", "This is the lowest state found from six collinear starts. The list's distances and energies, per Np, are from rougher runs with fewer k-points, on the structure relaxed from parallel spins. With the two compared states relaxed and with the full k-points, the best other state (spins opposed in all of the pairs at 4.23 Å, half at 7.95 Å and none at 8.28 Å) lies 10.8 meV per Np higher. The list leaves out further states, from +1.5 up.", "The rougher runs and the final ones disagree by far more than their k-points explain, so they probably reached different fillings of the orbitals. So the differences from parallel spins in the list aren't couplings of the spins, and the order is in doubt."]}}